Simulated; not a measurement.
{"series": "The ions of TiOBrₙ, in the gas", "what_changes": "the number of Br ligands, n", "about": "These values are gathered from the members' own records, and the series may have further members that aren't given here. A pair of members is compared in the methods that have both. The methods disagree on it if two put it in opposite orders, each by more than any stated margin, and it's otherwise too close to tell if one is within that margin. Signs are counted likewise. A percentage is null where the mean size is within the margin. Agreement between methods doesn't show that they're right.", "quantities": [{"quantity": "the vertical ionisation energy, in eV", "methods_and_checks": ["Single points in PySCF, in a triple-zeta basis with diffuse functions (quadruple zeta for CCSD(T)), on ωB97X-D3(BJ) structures, with a shared spin–orbit shift and, unless the value is vertical, zero-point energy. A member may never have been made. The check that follows covers only the members that are marked as within it. On 24 measured vertical ionisation energies of transition metals' compounds (d⁰ and d¹⁰ halides and oxides, metallocenes and two carbonyls), ωB97M-V is off by a mean of 0.22 eV (2.3%), which passes the limit of 5% that was set beforehand, as do its trends."], "members": [{"member": "TiO", "ωB97M-V": 6.82, "PBE0-D3(BJ)": 7.01, "r²SCAN-D4": 7.03, "B2GP-PLYP-D3(BJ)": 6.79, "CCSD(T)": 6.83}, {"member": "TiOBr", "note": "ωB97M-V is 0.48 eV from CCSD(T) for this value, so the main value is unsure.", "ωB97M-V": 8.77, "PBE0-D3(BJ)": 8.63, "r²SCAN-D4": 8.33, "B2GP-PLYP-D3(BJ)": 8.19, "CCSD(T)": 8.29}, {"member": "TiOBr2", "ωB97M-V": 10.99, "PBE0-D3(BJ)": 10.62, "r²SCAN-D4": 10.43, "B2GP-PLYP-D3(BJ)": 10.89, "CCSD(T)": 10.97}], "agreement": {"margin": 0.05, "all methods": {"on_each_member's_sign": {"agree": 3, "disagree": 0}, "on_each_pair's_order": {"agree": 3, "disagree": 0}}, "PBE0-D3(BJ) against ωB97M-V": {"on_each_member's_sign": {"agree": 3, "disagree": 0}, "on_each_pair's_order": {"agree": 3, "disagree": 0}, "mean_difference": -0.107, "mean_absolute_difference_as_percent_of_the_mean_size": 2.6, "mean_absolute_difference_in_changes_between_members_as_percent_of_their_mean_size": 13.4}, "r²SCAN-D4 against ωB97M-V": {"on_each_member's_sign": {"agree": 3, "disagree": 0}, "on_each_pair's_order": {"agree": 3, "disagree": 0}, "mean_difference": -0.263, "mean_absolute_difference_as_percent_of_the_mean_size": 4.6, "mean_absolute_difference_in_changes_between_members_as_percent_of_their_mean_size": 18.5}, "B2GP-PLYP-D3(BJ) against ωB97M-V": {"on_each_member's_sign": {"agree": 3, "disagree": 0}, "on_each_pair's_order": {"agree": 3, "disagree": 0}, "mean_difference": -0.237, "mean_absolute_difference_as_percent_of_the_mean_size": 2.7, "mean_absolute_difference_in_changes_between_members_as_percent_of_their_mean_size": 13.2}, "CCSD(T) against ωB97M-V": {"on_each_member's_sign": {"agree": 3, "disagree": 0}, "on_each_pair's_order": {"agree": 3, "disagree": 0}, "mean_difference": -0.163, "mean_absolute_difference_as_percent_of_the_mean_size": 1.9, "mean_absolute_difference_in_changes_between_members_as_percent_of_their_mean_size": 11.8}}}, {"quantity": "the adiabatic ionisation energy, in eV", "methods_and_checks": ["Single points in PySCF, in a triple-zeta basis with diffuse functions (quadruple zeta for CCSD(T)), on ωB97X-D3(BJ) structures, with a shared spin–orbit shift and, unless the value is vertical, zero-point energy. A member may never have been made. Each ion has the lowest form that any start reached. Other isomers weren't searched for, and may lie lower. The check that follows covers only the members that are marked as within it. On 23 measured adiabatic ionisation energies of transition metals' compounds (small oxides, carbonyls, Cp compounds and three monofluorides), ωB97M-V is off by a mean of 0.22 eV (2.9%), which passes the limit of 5% that was set beforehand, as do its trends."], "members": [{"member": "TiO", "note": "It's within the check.", "ωB97M-V": 6.77, "PBE0-D3(BJ)": 6.96, "r²SCAN-D4": 7.02, "B2GP-PLYP-D3(BJ)": 6.81, "CCSD(T)": 6.85}, {"member": "TiOBr", "note": "ωB97M-V is 0.35 eV from CCSD(T) for this value, so the main value is unsure.", "ωB97M-V": 8.16, "PBE0-D3(BJ)": 8.02, "r²SCAN-D4": 7.77, "B2GP-PLYP-D3(BJ)": 7.73, "CCSD(T)": 7.8}, {"member": "TiOBr2", "ωB97M-V": 10.3, "PBE0-D3(BJ)": 10.16, "r²SCAN-D4": 10.15, "B2GP-PLYP-D3(BJ)": 10.23, "CCSD(T)": 10.38}], "agreement": {"margin": 0.05, "all methods": {"on_each_member's_sign": {"agree": 3, "disagree": 0}, "on_each_pair's_order": {"agree": 3, "disagree": 0}}, "PBE0-D3(BJ) against ωB97M-V": {"on_each_member's_sign": {"agree": 3, "disagree": 0}, "on_each_pair's_order": {"agree": 3, "disagree": 0}, "mean_difference": -0.03, "mean_absolute_difference_as_percent_of_the_mean_size": 1.9, "mean_absolute_difference_in_changes_between_members_as_percent_of_their_mean_size": 9.3}, "r²SCAN-D4 against ωB97M-V": {"on_each_member's_sign": {"agree": 3, "disagree": 0}, "on_each_pair's_order": {"agree": 3, "disagree": 0}, "mean_difference": -0.0967, "mean_absolute_difference_as_percent_of_the_mean_size": 3.1, "mean_absolute_difference_in_changes_between_members_as_percent_of_their_mean_size": 18.1}, "B2GP-PLYP-D3(BJ) against ωB97M-V": {"on_each_member's_sign": {"agree": 3, "disagree": 0}, "on_each_pair's_order": {"agree": 3, "disagree": 0}, "mean_difference": -0.153, "mean_absolute_difference_as_percent_of_the_mean_size": 2.1, "mean_absolute_difference_in_changes_between_members_as_percent_of_their_mean_size": 13.3}, "CCSD(T) against ωB97M-V": {"on_each_member's_sign": {"agree": 3, "disagree": 0}, "on_each_pair's_order": {"agree": 3, "disagree": 0}, "mean_difference": -0.0667, "mean_absolute_difference_as_percent_of_the_mean_size": 2.1, "mean_absolute_difference_in_changes_between_members_as_percent_of_their_mean_size": 12.5}}}, {"quantity": "the adiabatic electron affinity, in eV", "methods_and_checks": ["Single points in PySCF, in a triple-zeta basis with diffuse functions (quadruple zeta for CCSD(T)), on ωB97X-D3(BJ) structures, with a shared spin–orbit shift and, unless the value is vertical, zero-point energy. A member may never have been made. Each ion has the lowest form that any start reached. Other isomers weren't searched for, and may lie lower. The check that follows covers only the members that are marked as within it. On 36 measured adiabatic electron affinities of transition metals' compounds (mostly oxides and carbonyls, with only two halides), ωB97M-V is off by a mean of 0.20 eV (9.8%), which passes the limit of 12% that was set beforehand, as do its trends."], "members": [{"member": "TiO", "note": "It's within the check.", "ωB97M-V": 1.22, "PBE0-D3(BJ)": 1.04, "r²SCAN-D4": 0.93, "B2GP-PLYP-D3(BJ)": 1.1, "CCSD(T)": 1.32}, {"member": "TiOBr", "ωB97M-V": 1.47, "PBE0-D3(BJ)": 1.6, "r²SCAN-D4": 1.67, "B2GP-PLYP-D3(BJ)": 1.49, "CCSD(T)": 1.59}, {"member": "TiOBr2", "ωB97M-V": 2.79, "PBE0-D3(BJ)": 2.65, "r²SCAN-D4": 2.53, "B2GP-PLYP-D3(BJ)": 2.41, "CCSD(T)": 2.53}], "agreement": {"margin": 0.05, "all methods": {"on_each_member's_sign": {"agree": 3, "disagree": 0}, "on_each_pair's_order": {"agree": 3, "disagree": 0}}, "PBE0-D3(BJ) against ωB97M-V": {"on_each_member's_sign": {"agree": 3, "disagree": 0}, "on_each_pair's_order": {"agree": 3, "disagree": 0}, "mean_difference": -0.0633, "mean_absolute_difference_as_percent_of_the_mean_size": 8.2, "mean_absolute_difference_in_changes_between_members_as_percent_of_their_mean_size": 19.7}, "r²SCAN-D4 against ωB97M-V": {"on_each_member's_sign": {"agree": 3, "disagree": 0}, "on_each_pair's_order": {"agree": 3, "disagree": 0}, "mean_difference": -0.117, "mean_absolute_difference_as_percent_of_the_mean_size": 13.7, "mean_absolute_difference_in_changes_between_members_as_percent_of_their_mean_size": 31.2}, "B2GP-PLYP-D3(BJ) against ωB97M-V": {"on_each_member's_sign": {"agree": 3, "disagree": 0}, "on_each_pair's_order": {"agree": 3, "disagree": 0}, "mean_difference": -0.16, "mean_absolute_difference_as_percent_of_the_mean_size": 9.5, "mean_absolute_difference_in_changes_between_members_as_percent_of_their_mean_size": 25.5}, "CCSD(T) against ωB97M-V": {"on_each_member's_sign": {"agree": 3, "disagree": 0}, "on_each_pair's_order": {"agree": 3, "disagree": 0}, "mean_difference": -0.0133, "mean_absolute_difference_as_percent_of_the_mean_size": 8.8, "mean_absolute_difference_in_changes_between_members_as_percent_of_their_mean_size": 24.2}}}, {"quantity": "the peak of the total cross section for ionisation by electrons, in Å²", "methods_and_checks": ["The binary-encounter-Bethe (BEB) model, on PySCF's Hartree–Fock orbitals with its threshold moved to DFT's ionisation energy, or on G₀W₀'s levels from ωB97X-D3(BJ). Both have core potentials beyond Ne. On 1 measured peak cross section of a transition metal's compound, BEB on Hartree–Fock's levels is off by 0.30 Å² (2.0%), but that is too few to judge."], "members": [{"member": "TiO", "BEB on Hartree–Fock's levels": 5.77, "BEB on G₀W₀'s levels": 6.36}, {"member": "TiOBr", "BEB on Hartree–Fock's levels": 9.13, "BEB on G₀W₀'s levels": 10.0}, {"member": "TiOBr2", "BEB on Hartree–Fock's levels": 11.7, "BEB on G₀W₀'s levels": 13.1}], "agreement": {"BEB on G₀W₀'s levels against BEB on Hartree–Fock's levels": {"on_each_member's_sign": {"agree": 3, "disagree": 0}, "on_each_pair's_order": {"agree": 3, "disagree": 0}, "mean_difference": 0.953, "mean_absolute_difference_as_percent_of_the_mean_size": 10.8, "mean_absolute_difference_in_changes_between_members_as_percent_of_their_mean_size": 13.7}}}, {"quantity": "the mean static electronic polarisability, in Å³", "methods_and_checks": ["ωB97M-V without its VV10 term, in PySCF, with all electrons in x2c-TZVPPall and diffuse functions. The polarisability is the electronic part alone, from the dipole in small static fields. The check that follows covers only the members that are marked as within it. On 16 measured polarisabilities (of hydrides, halides, three metallocenes and OsO4), ωB97M-V is off by a mean of 0.31 Å³ (3.6%), which passes the limit of 6% that was set beforehand, as do its trends."], "members": [{"member": "TiO", "ωB97M-V": 13.7}, {"member": "TiOBr", "note": "It has no value, since the dipole didn't change linearly with the field."}, {"member": "TiOBr2", "ωB97M-V": 11.8}]}]}